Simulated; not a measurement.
{"formula": "TiCuGe", "space_group": "Pnma", "property": "optical response and colour of a metal", "method": {"name": "r²SCAN", "program": "dft", "known_error": "In our tests on 21 metals, its reflectance near 633 nm missed the measured one by 4 percentage points in the median, but by 19 to 28 in copper, TiN and AuAl₂, and in an earlier test by 38 in VN."}, "notes": ["The spectrum is that of independent particles, without local fields or spin–orbit coupling. The free electrons' damping isn't calculated, but taken as 0.1 eV. The transitions between bands are smeared by 0.1 eV, and their lifetimes, which would smooth peaks and dips, are left out.", "A reflectance is a flat surface's at normal incidence, and the colour is that of its mirror reflection in daylight. They and ε are means over polarisations. The film is free-standing and has that mean ε, and the sunlight is AM1.5G. The sphere is far smaller than the wavelength, and a value for a range is a mean over photon energy.", "r²SCAN puts the filled d bands of Cu too high, so any transitions from them begin too low, in a true metal by some tenths of an eV.", "The lowest plasmon is taken as the first energy at which ε₁ rises through zero with an ε₂ under 2, or under 5 if that zero is sharp. The strongest peak of energy loss can lie far higher. Over 8 eV ε₁ often grazes zero, so the plasmon can be many eV wide, and another zero could have counted. Its energy hasn't been tested against measurement.", "The remaining notes are on the crystal's structure and ground state.", "A real form can lie above another if it is made at high pressure or temperature. DFT can also misrank two forms, as r²SCAN puts rutile above anatase, and hcp Co above bcc."], "structure": {"cell": {"a": 6.263, "b": 3.799, "c": 7.246}, "sites": [["Ti", "4c", 0.0212, 0.25, 0.1847], ["Cu", "4c", 0.1526, 0.25, 0.5672], ["Ge", "4c", 0.2632, 0.25, 0.8832]], "relaxed_in": "r²SCAN", "starting_structure": "a calculated one from the Materials Project"}, "values": {"unscreened_plasma_energy_of_free_electrons_eV": 2.53, "least_unscreened_plasma_energy_over_polarisations_eV": 2.19, "polarisation_of_plasmon_and_onset": "along a", "lowest_plasmon_eV": 18.06, "interband_onset_eV": null, "reflectance_percent": {"450 nm": 46, "550 nm": 48, "633 nm": 50, "650 nm": 51}, "permittivity_at_633_nm": {"ε1": 4.0, "ε2": 19}, "interband_ε2": {"0.5 eV": 50, "0.75 eV": 23, "1 eV": 24, "1.25 eV": 29, "1.5 eV": 26, "2 eV": 19, "3 eV": 15, "5 eV": 10}, "colour_CIELAB": {"L*": 75, "a*": 2, "b*": 1, "C*": 2}, "sunlight_absorbed_by_an_opaque_piece_percent": 48, "daylight_through_a_10_nm_film_percent": 26, "width_of_hyperbolic_range_eV": 0.0, "absorption_of_a_small_sphere_in_water_um2_per_um3": {"400 to 700 nm": 13, "700 to 1350 nm": 4.4}, "mean_interband_ε2_from_800_to_2500_nm": 28}, "ground_state": {"method": "r²SCAN", "program": "dft", "energy_above_hull_meV_per_atom": 22, "magnetic_order": "none"}, "notes_on_the_results": {"notes": ["The free electrons' plasma energy is 2.53 eV (3.0 along a, 2.2 along b and 2.3 along c). The plasmon is given for light polarised along a, where the crystal conducts best. That polarisation's ε₁ first rises through zero at 0.72 eV, but with an ε₂ of 23 that is too damped to count as a plasmon. The lowest zero that is sharp, or has little loss, is the plasmon at 18.06 eV.", "Up to 8 eV, the mean ε₂ of the transitions between bands has a local peak of 29 at 1.2 eV. For light polarised along a, the ε₂ of the transitions between bands is already over 1 at 0.3 eV, the lowest energy that is looked at, so no onset is given. A clear window, in which it stays under 1 just above the plasmon, is looked for only where the plasmon lies under 5 eV.", "At 633 nm, depending on the polarisation, it reflects 49% along a, 49% along b and 52% along c, a contrast of 4 points by the unrounded values.", "The absorption of a small sphere of it in water has no strong, clear peak between 0.5 and 5 eV, but rises to 46 μm² per μm³ by 5 eV. The sphere's plasmon needs ε₁ near −3.5 and a small ε₂.", "From 2.90 eV to 3.66 eV, ε₁ is negative for one polarisation and positive for another, and that is the widest of several such stretches. But to count as hyperbolic it has to be larger in size than ε₂ in both, and no such range is 0.05 eV wide. Within that stretch it comes nearest at 3.04 eV, where ε is 4.2 + 13i along a, 3.5 + 16i along b and −2.3 + 16i along c.", "The remaining notes are on the crystal's structure and ground state.", "The crystal lies 22 meV per atom above another structure of this formula, one built by analogy with a form of HfCuGe, in space group I4/mmm."]}, "run_times": {"this_property": ["r²SCAN single point with independent-particle optics (12 atoms, 360 k-points, 74 empty bands): 56 min on 4 vCPUs (AMD EPYC)."]}}